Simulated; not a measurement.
{"formula": "La2YAu2", "space_group": "P4/mbm", "property": "optical response and colour of a metal", "method": {"name": "r²SCAN", "program": "dft", "known_error": "In our tests on 21 metals, its reflectance near 633 nm missed the measured one by 4 percentage points in the median, but by 19 to 28 in copper, TiN and AuAl₂, and in an earlier test by 38 in VN."}, "notes": ["The spectrum is that of independent particles, without local fields or spin–orbit coupling. The free electrons' damping isn't calculated, but taken as 0.1 eV. The transitions between bands are smeared by 0.1 eV, and their lifetimes, which would smooth peaks and dips, are left out.", "A reflectance is a flat surface's at normal incidence, and the colour is that of its mirror reflection in daylight. They and ε are means over polarisations. The film is free-standing and has that mean ε, and the sunlight is AM1.5G. The sphere is far smaller than the wavelength, and a value for a range is a mean over photon energy.", "r²SCAN puts the filled d bands of Au too high, so any transitions from them begin too low, in a true metal by some tenths of an eV. r²SCAN misplaces the f levels of La, so the transitions from or to them are unreliable.", "The lowest plasmon is taken as the first energy at which ε₁ rises through zero with an ε₂ under 2, or under 5 if that zero is sharp. The strongest peak of energy loss can lie far higher. Over 8 eV ε₁ often grazes zero, so the plasmon can be many eV wide, and another zero could have counted. Its energy hasn't been tested against measurement."], "values": {"unscreened_plasma_energy_of_free_electrons_eV": 2.66, "least_unscreened_plasma_energy_over_polarisations_eV": 2.58, "polarisation_of_plasmon_and_onset": "none, as they are those of the mean ε", "lowest_plasmon_eV": 11.77, "interband_onset_eV": null, "reflectance_percent": {"450 nm": 55, "550 nm": 57, "633 nm": 64, "650 nm": 65}, "permittivity_at_633_nm": {"ε1": -9.0, "ε2": 11}, "interband_ε2": {"0.5 eV": 92, "0.75 eV": 52, "1 eV": 47, "1.25 eV": 40, "1.5 eV": 21, "2 eV": 10, "3 eV": 4.4, "5 eV": 6.0}, "plasmonic_quality_−ε1/ε2_at_633_nm": 0.83, "colour_CIELAB": {"L*": 81, "a*": 2, "b*": 4, "C*": 4}, "sunlight_absorbed_by_an_opaque_piece_percent": 36, "daylight_through_a_10_nm_film_percent": 38, "width_of_hyperbolic_range_eV": 0.0, "absorption_of_a_small_sphere_in_water_um2_per_um3": {"400 to 700 nm": 34, "700 to 1350 nm": 4.5}, "mean_interband_ε2_from_800_to_2500_nm": 47}, "structure": {"cell": {"a": 8.395, "c": 4.006}, "sites": [["La", "4g", 0.1658, 0.6658, 0], ["Y", "2b", 0, 0, 0.5], ["Au", "4h", 0.3677, 0.8677, 0.5]], "relaxed_in": "r²SCAN", "starting_structure": "a calculated one from the Alexandria database"}, "ground_state": {"method": "r²SCAN", "program": "dft", "energy_above_hull_meV_per_atom": 38, "magnetic_order": "none"}, "notes_on_the_results": {"notes": ["The free electrons' plasma energy is 2.66 eV (2.6 across c and 2.8 along c). The mean ε₁ first rises through zero at 3.25 eV, but with an ε₂ of 3.6 that is too damped to count as a plasmon. With such a loss a zero counts only if its width is under a fifth of its energy, and this one's width is 0.70 eV. The lowest zero that is sharp, or has little loss, is the plasmon at 11.77 eV. By axis, the lowest plasmons are: none under 8 eV (a zero at 0.27 eV is too damped) across c and 3.27 eV along c.", "Up to 8 eV, the mean ε₂ of the transitions between bands has a local peak of 8.1 at 5.8 eV. It is already over 1 at 0.3 eV, the lowest energy that is looked at, so no onset is given. A clear window, in which it stays under 1 just above the plasmon, is looked for only where the plasmon lies under 5 eV.", "At 633 nm, by axis, ε is −6.0 + 11i across c and −15 + 11i along c. Depending on the polarisation, it reflects 58% across c and 75% along c, a contrast of 17 points.", "Between 0.5 and 5 eV, a small sphere of it in water absorbs with its most prominent peak at 3.04 eV, where its cross-section for each volume is 70 μm² per μm³ and ε is −2.6 + 4.2i for the polarisation that absorbs most. The sphere's plasmon needs ε₁ near −3.5 and a small ε₂.", "From 5.32 eV to 5.83 eV, ε₁ is negative for one polarisation and positive for another, and that is the widest of several such stretches. But to count as hyperbolic it has to be larger in size than ε₂ in both, and no such range is 0.05 eV wide. Within that stretch it comes nearest at 5.70 eV, where ε is 1.6 + 8.0i across c and −1.7 + 7.9i along c."]}, "run_times": {"this_property": ["r²SCAN single point with independent-particle optics (10 atoms, 216 k-points, 207 bands, k·p interpolation between the k-points): 2.5 min on 4 vCPUs (AMD EPYC)."]}}